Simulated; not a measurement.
{"formula": "ZrCoNi", "space_group": "Imma", "property": "relaxed structure and formation energy", "method": {"name": "r²SCAN", "program": "dft", "known_error": "On magnetic metals in our tests, it missed measured formation enthalpies by 0.08 eV per atom and volumes by 2% on average. Its competing phases and elements may have used any of our builds. Put on one zero, their energies agreed within 0.13 meV per atom in nine of ten, but about one magnetic run in fifty ended in another state."}, "notes": ["A learned potential took the relaxation's first steps, and DFT finished it. No distortion of lower symmetry was looked for, except any that an order of spins or orbitals brings, so the crystal may be unstable against one.", "The hull is built from a list of measured and predicted phases of these elements, in the same method. Most of those were relaxed by a learned potential and then loosely by DFT, which in a few left the potential's cell as it was.", "In our tests the cohesive energies of 22 transition metals missed by 0.4 eV per atom on average, and a compound carries its elements' errors in proportion.", "The states at the Fermi level are averaged over about 0.1 eV.", "The formation energy is relative to ω-Zr (lower in r²SCAN than its usual form), ferromagnetic fcc Co (lower in r²SCAN than its usual form) and ferromagnetic fcc Ni.", "Our list of phases has no other structure of this formula, so none was compared.", "The relaxed crystal is itself among the listed phases, one from the Materials Project.", "r²SCAN puts the magnetic metals Cr, Fe and Co too low in energy beside many of their compounds, so one that has been made can seem unstable, most of all where that element is among its competing phases. In our tests, the formation energies of CoSb, Co₂P, Zr₂Co, HfCo₂, FeGe, FeSi and Cr₃Si lay about 0.1 to 0.2 eV per atom above measured ones, but those of Pt's alloys with Cr or Fe (CrPt₃, FePt, FePt₃ and Fe₃Pt) lay about as far below.", "r²SCAN can give a metal moments that are too large, or that the real one lacks, and can choose the wrong order."], "caution": "Some of these results are doubtful; see the notes after them.", "structure": {"cell": {"a": 4.911, "b": 4.805, "c": 7.03}, "sites": [["Zr", "4e", 0, 0.25, 0.6282], ["Co", "4a", 0, 0, 0], ["Ni", "4c", 0.25, 0.25, 0.25]], "relaxed_in": "r²SCAN", "before_relaxation": {"source": "a calculated one from the Materials Project", "space_group": "Imma", "cell": {"a": 4.86, "b": 4.936, "c": 6.937}, "sites": [["Zr", "4e", 0, 0.25, 0.6272], ["Co", "4a", 0, 0, 0], ["Ni", "4c", 0.25, 0.25, 0.25]]}}, "values": {"formation_energy_eV_per_atom": -0.289, "energy_above_hull_meV_per_atom": 61, "cohesive_energy_eV_per_atom": 5.31, "band_gap_eV": 0.0, "states_at_fermi_level_per_eV_per_atom": 0.85, "unenhanced_sommerfeld_coefficient_mJ_per_K2_per_mol_of_atoms": 2.01, "density_g_per_cm3": 8.36, "volume_Å3_per_atom": 13.82, "magnetic_order": "antiferromagnetic", "kind_of_order_is_decided_in_this_method": true, "net_moment_μB_per_formula_unit": 0.0, "dimensions_of_bonding": 3, "is_polar": false, "nearest_neighbours_Å": {"Co–Co": 2.4, "Ni–Ni": 2.46, "Zr–Ni": 2.83}, "neighbours": {"Zr": "6 Ni (4 at 2.83 and 2 at 2.93 Å), 6 Co at 2.88 Å and 4 Zr (2 at 2.99 and 2 at 3.00 Å)", "Co": "2 Co at 2.40 Å, 4 Ni at 2.46 Å and 6 Zr at 2.88 Å [icosahedron]", "Ni": "2 Ni at 2.46 Å, 4 Co at 2.46 Å and 6 Zr (4 at 2.83 and 2 at 2.93 Å) [icosahedron]"}, "lowest_mixture_of_other_formulas": [{"formula": "ZrNi3", "space_group": "P6_3/mmc", "share_of_atoms": 0.444, "formation_energy_eV_per_atom": -0.441, "structure_is_from": "the Materials Project"}, {"formula": "ZrCo", "space_group": "Pm-3m", "share_of_atoms": 0.366, "formation_energy_eV_per_atom": -0.318, "structure_is_from": "the Materials Project"}, {"formula": "Zr6Co23", "space_group": "Fm-3m", "share_of_atoms": 0.19, "formation_energy_eV_per_atom": -0.195, "structure_is_from": "the Materials Project"}], "energy_above_that_mixture_meV_per_atom": 61}, "notes_on_the_results": {"notes": ["In its magnetic order, a distortion strains the crystal by up to 0.2% and shifts atoms by up to 0.02 Å, which is averaged out in the structure that is given."]}, "run_times": {"relaxation_and_ground_state": ["The learned potential PET-OMat, first guess at the structure, which DFT may not use (6 atoms): 8 s on 4 vCPUs (AMD EPYC).", "r²SCAN single point, 7 runs: from 7 s (6 atoms, 8×8×8 k-mesh, spin-polarised, light settings) to 30 s (12 atoms, 256 k-points, spin-polarised, light settings) on 4 vCPUs (AMD EPYC), summing to 2.0 min.", "r²SCAN single point, 8 runs (spin-polarised): from 12 s (12 atoms, 256 k-points, light settings) to 29 s (12 atoms, 576 k-points) on 16 vCPUs (AMD EPYC), summing to 2.9 min.", "r²SCAN relaxation, 3 runs (spin-polarised): from 14 s (6 atoms, 8×8×8 k-mesh, 6 steps) to 58 s (12 atoms, 240 k-points, 6 steps) on 16 vCPUs (AMD EPYC), summing to 1.9 min.", "r²SCAN single point (6 atoms, 8×8×8 k-mesh, spin-polarised, light settings): 2.2 min on 4 vCPUs (AMD EPYC).", "r²SCAN relaxation (12 atoms, 240 k-points, spin-polarised, 9 steps): 3.6 min on 16 vCPUs (AMD EPYC).", "r²SCAN single point with band energies (12 atoms, 576 k-points, bands at 392 k-points, spin-polarised): 65 s on 16 vCPUs (AMD EPYC).", "Together these used 2.8 vCPU-hours."]}}